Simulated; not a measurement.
{"formula": "Ca6ZrSe8", "space_group": "Fm-3m", "property": "surface energy and band edges", "of": {"face": "(3 1 1)", "terminations": ["2 Ca (out of Ca3Zr), with Se (out of 3 Se) at 0.88 Å, Se at 1.06 Å, 2 Ca (out of 3 Ca) at 1.77 Å and Se at 2.47 Å beneath it as cut", "Ca (out of 3 Ca), with 2 Se (out of 3 Se) at 0.94 Å, CaZr (out of Ca3Zr) at 1.77 Å and 3 Se at 2.61 Å beneath it as cut"]}, "method": {"name": "r²SCAN+rVV10 on a slab", "program": "dft"}, "notes": ["The cut isn't flat, but goes round some atoms.", "The cut breaks 13.2 Ca–Se (2.93 to 2.94 Å) and 0.9 Zr–Se (2.73 Å) bonds per nm², for the two new faces together.", "The slab's two sides differ, so its energy and stress are their means, and any pair of numbers is in the order of the terminations.", "The slab is bare and stoichiometric. A learned potential (PET-OMat) chose its cut.", "The remaining notes are on the crystal's structure and ground state.", "The gap in r²SCAN+rVV10 is typically 20 to 30% too narrow, by our tests."], "caution": "Some of these results are doubtful; see the notes after them.", "values": {"mean_surface_energy_J_per_m2": null, "ionisation_energy_eV": null, "electron_affinity_eV": null}, "structure": {"cell": {"a": 11.72}, "sites": [["Ca", "24d", 0, 0.25, 0.25], ["Zr", "4a", 0, 0, 0], ["Se", "8c", 0.25, 0.25, 0.25], ["Se", "24e", 0.2331, 0, 0]], "relaxed_in": "r²SCAN+rVV10", "starting_structure": "a calculated one, made by putting other elements into a structure from the Materials Project or the Crystallography Open Database and relaxing it with the learned potential PET-OMat", "slab": {"atoms": 75, "thickness_A": 17.7, "surface_cell": {"a": 8.29, "b": 14.35, "gamma": 106.8}}}, "ground_state": {"method": "r²SCAN+rVV10", "program": "dft", "energy_above_hull_meV_per_atom": 12, "magnetic_order": "none"}, "notes_on_the_results": {"notes": ["As cut, the slab has an electric field inside, from a polar cut or from charge that passes between its sides, and it wasn't relaxed. Another termination of this face needn't have one. Such a field tilts a slab's levels, and makes its energy depend on its thickness. So its figures are unreliable, and none is given as a value."], "on_the_method": {"known_error": "None applies, since it gives no value."}}, "run_times": {"this_property": ["The learned potential PET-OMat, first guess at the structure, which DFT may not use (15 atoms): 9 s on 4 vCPUs (AMD EPYC).", "The learned potential PET-OMat, screening and relaxations of candidate slabs, 4 runs (at most 128 atoms): from 68 s (1 face) to 2.1 min (7 faces) on 16 vCPUs, summing to 6.5 min.", "r²SCAN+rVV10 single point, 18 runs: from 12 s (45 atoms, 9 k-points, cell with vacuum) to 5.9 min (75 atoms, 28 k-points, cell with vacuum) on 16 vCPUs, summing to 25 min.", "r²SCAN+rVV10 single point, 6 runs: from 13 s (15 atoms, 36 k-points) to 42 s (30 atoms, 9 k-points, cell with vacuum) on 4 vCPUs (Intel Xeon), summing to 3.0 min.", "r²SCAN+rVV10 relaxation in a fixed cell, 8 runs (4 k-points, cell with vacuum): from 17 s (30 atoms, 4 steps) to 2.5 min (90 atoms, 6 steps) on 16 vCPUs, summing to 7.4 min.", "r²SCAN+rVV10 single point with band energies, 4 runs (cell with vacuum): from 31 s (45 atoms, 9 k-points, bands at 10 k-points) to 5.0 min (90 atoms, 4 k-points, bands at 10 k-points) on 16 vCPUs, summing to 11 min.", "r²SCAN+rVV10 single point with band energies, 2 runs (15 atoms, bands at 1 k-point): 8 s (3×3×3 k-mesh) and 12 s (16 k-points) on 4 vCPUs (Intel Xeon).", "HSE06 single point, 5 runs: from 21 s (15 atoms, 3×3×3 k-mesh) to 3.3 min (60 atoms, 2 k-points, cell with vacuum) on 16 vCPUs, summing to 8.3 min.", "Together these used 16 vCPU-hours.", "These runs were for 6 cuts of its faces together."]}}